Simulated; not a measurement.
{"formula": "FePt", "space_group": "P4/mmm", "property": "relaxed structure and ground state", "method": {"name": "rev-vdW-DF2", "program": "VASP 6.6.1", "in_general": "The crystal is relaxed with density functional theory in VASP, a plane-wave PAW code, using rev-vdW-DF2, a nonlocal van der Waals functional, with spin. DFT starts from a learned potential's guess (PET-MAD or PET-OMat) where that lies near the starting structure, and from the starting structure too where the guess goes far. A few collinear magnetic orders are tried wherever a moment survives, and the relaxation keeps the starting symmetry unless such an order lowers it. All this is at 0 K, for perfectly ordered crystals, without zero-point energy, spin–orbit coupling or a Hubbard U. VASP gives the energies, forces and stresses, and our own optimiser moves the atoms and the cell, with the stress corrected for the finite cutoff.", "caveats": ["This functional's exchange is a GGA's, which makes a magnetic insulator's gap far too narrow, or closes it. In our test rev-vdW-DF2 gave NiCl₂ 1.0 eV, where HSE06 gave 4.2."]}, "notes": ["This functional's exchange is a GGA's, which makes a magnetic insulator's gap far too narrow, or closes it. In our test rev-vdW-DF2 gave NiCl₂ 1.0 eV, where HSE06 gave 4.2."], "caution": "Some of these results are doubtful; see the notes after them.", "structure": {"cell": {"a": 2.738, "c": 3.652}, "sites": [["Fe", "1a", 0, 0, 0], ["Pt", "1d", 0.5, 0.5, 0.5]], "relaxed_in": "rev-vdW-DF2", "starting_structure": "a measured one from the Crystallography Open Database", "before_relaxation": {"space_group": "P4/mmm", "cell": {"a": 2.722, "c": 3.7}, "sites": [["Fe", "1a", 0, 0, 0], ["Pt", "1d", 0.5, 0.5, 0.5]]}}, "values": {"volume_Å3_per_atom": 13.69, "density_g_per_cm3": 15.22, "formation_energy_eV_per_atom": -0.214, "band_gap_eV": 0.0, "magnetic_order": "antiferromagnetic", "net_spin_moment_μB_per_formula_unit": 0.0, "largest_atomic_spin_moment_μB": 2.94}, "measured": ["Measured at an unlisted temperature: a = 2.722 Å and c = 3.700 Å (Yuasa et al., Journal of the Physical Society of Japan 63, 3129, 1994; COD 1540807). The relaxed volume is 0.1% smaller."], "notes_on_the_results": {"notes": ["Relaxed FePt: space group P4/mmm, 2 atoms in the primitive cell, 13.69 Å³ per atom, 15.22 g/cm³", "Neighbours: Fe has 8 Pt at 2.66 Å and 4 Fe at 2.74 Å [cuboctahedron]. Pt has 8 Fe at 2.66 Å and 4 Pt at 2.74 Å [cuboctahedron].", "Formation energy: −0.214 eV per atom, from ferromagnetic bcc Fe (space group Im-3m) and fcc Pt (space group Fm-3m).", "Magnetism: undecided, since the lowest states are too close to rank with confidence. One has a net moment of 3.3 μB per formula unit, and the results here are for another, which is antiferromagnetic, with no net moment. Spins are parallel out to 2.74 Å, and opposed in all of the Fe–Fe pairs at 3.65 Å and in none at 3.87 Å. The spins form alternating (001) layers, 3.7 Å apart. The moments within atomic spheres, whose radii are about 0.4 of each atom's shortest bond and so grow with it, are Fe ±2.94 μB.", "This is the lowest state found from ten collinear starts. On the structure relaxed from parallel spins, rougher runs with fewer k-points give the states these energies in meV per Fe, by the share of Fe–Fe pairs that are opposed: parallel, 0; this order (none at 2.71 Å, all at 3.74 Å and none at 3.84 Å), +4.2; half at 2.71 Å, none at 3.74 Å and all at 3.84 Å, +22; 1/4 at 2.71 Å, none at 3.74 Å and half at 3.84 Å, +33; all at 2.71 Å, all at 3.74 Å and none at 3.84 Å, +66. With each relaxed and with the full k-points, this state lies 3.6 meV per Fe below parallel spins. The list leaves out further states, from +105 up.", "Band gap (rev-vdW-DF2): none, so it is a metal. The density of states at the Fermi level, averaged over about 0.1 eV, is 0.76 per eV per atom."]}, "run_times": {"this_calculation": ["VASP, rev-vdW-DF2 single point, 15 runs (light settings): from 19 s (2 atoms, 1,372 k-points) to 2.8 min (8 atoms, 360 k-points, spin-polarised) on 16 vCPUs, summing to 13 min.", "The learned potential PET-OMat, finite-difference Hessian to precondition DFT's relaxation, 5 runs: from 8 s (2 atoms) to 10 s (4 atoms) on 4 vCPUs (AMD EPYC), summing to 46 s.", "VASP, rev-vdW-DF2 relaxation, 5 runs (spin-polarised): from 1.8 min (2 atoms, 1,694 k-points, 3 steps) to 4.3 min (4 atoms, 1,960 k-points, 3 steps) on 16 vCPUs, summing to 14 min.", "VASP, rev-vdW-DF2 single point with band energies (4 atoms, 1,960 k-points, bands at 205 k-points, spin-polarised): 2.6 min on 16 vCPUs (AMD EPYC).", "Together these used 7.9 vCPU-hours."]}}